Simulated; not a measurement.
{"formula": "Y4MgRh5", "space_group": "P4/mmm", "property": "relaxed structure and formation energy", "method": {"name": "r²SCAN", "program": "dft", "known_error": "On alloys and other crystals with few anions or none in our tests, it missed measured formation enthalpies by 0.05 eV per atom and volumes by 1.5% on average. Its competing phases and elements may have used any of our builds. Put on one zero, their energies agreed within 0.13 meV per atom in nine of ten, but about one magnetic run in fifty ended in another state."}, "notes": ["A learned potential took the relaxation's first steps, and DFT finished it. No distortion of lower symmetry was looked for, except any that an order of spins or orbitals brings, so the crystal may be unstable against one.", "The hull is built from a list of measured and predicted phases of these elements, in the same method. Most of those were relaxed by a learned potential and then loosely by DFT, which in a few left the potential's cell as it was.", "In our tests the cohesive energies of 22 transition metals missed by 0.4 eV per atom on average, and a compound carries its elements' errors in proportion.", "The states at the Fermi level are averaged over about 0.1 eV.", "A label such as Y1 counts that element's sites, in the structure's order.", "The formation energy is relative to hcp Y (ferromagnetic in r²SCAN, unlike the real metal; the moments lower that metal by about 40 meV per Y atom), hcp Mg and fcc Rh.", "Our list of phases has no other structure of this formula, so none was compared."], "structure": {"cell": {"a": 3.372, "c": 16.635}, "sites": [["Y", "2g", 0, 0, 0.1878], ["Y", "2g", 0, 0, 0.396], ["Mg", "1a", 0, 0, 0], ["Rh", "1d", 0.5, 0.5, 0.5], ["Rh", "2h", 0.5, 0.5, 0.0881], ["Rh", "2h", 0.5, 0.5, 0.2936]], "relaxed_in": "r²SCAN", "before_relaxation": {"source": "a calculated one from the Alexandria database", "space_group": "P4/mmm", "cell": {"a": 3.401, "c": 16.673}, "sites": [["Y", "2g", 0, 0, 0.1883], ["Y", "2g", 0, 0, 0.3962], ["Mg", "1a", 0, 0, 0], ["Rh", "1d", 0.5, 0.5, 0.5], ["Rh", "2h", 0.5, 0.5, 0.0885], ["Rh", "2h", 0.5, 0.5, 0.294]]}}, "values": {"formation_energy_eV_per_atom": -0.797, "energy_above_hull_meV_per_atom": 15, "cohesive_energy_eV_per_atom": 5.34, "band_gap_eV": 0.0, "states_at_fermi_level_per_eV_per_atom": 0.32, "unenhanced_sommerfeld_coefficient_mJ_per_K2_per_mol_of_atoms": 0.75, "density_g_per_cm3": 7.85, "volume_Å3_per_atom": 18.91, "magnetic_order": "none", "dimensions_of_bonding": 3, "is_polar": false, "nearest_neighbours_Å": {"Mg–Rh": 2.8, "Y–Rh": 2.9}, "neighbours": {"Y1": "8 Rh (4 at 2.90 and 4 at 2.96 Å), 1 Mg at 3.12 Å and 5 Y (4 at 3.37 and 1 at 3.46 Å)", "Y2": "8 Rh (4 at 2.93 and 4 at 2.95 Å) and 6 Y (4 at 3.37 and 2 at 3.46 Å)", "Mg": "8 Rh at 2.80 Å and 2 Y at 3.12 Å", "Rh1": "8 Y at 2.95 Å and 6 Rh (4 at 3.37 and 2 at 3.43 Å)", "Rh2": "4 Mg at 2.80 Å, 4 Y at 2.90 Å and 6 Rh (1 at 2.93, 4 at 3.37 and 1 at 3.42 Å)", "Rh3": "8 Y (4 at 2.93 and 4 at 2.96 Å) and 6 Rh (4 at 3.37, 1 at 3.42 and 1 at 3.43 Å)"}, "shortest_distances_of_other_pairs_Å": {"Mg–Mg": 3.37}, "lowest_mixture_of_other_formulas": [{"formula": "Y5MgRh6", "space_group": "Immm", "share_of_atoms": 0.6, "formation_energy_eV_per_atom": -0.823, "structure_is_from": "Alexandria"}, {"formula": "Y3MgRh4", "space_group": "R-3m", "share_of_atoms": 0.4, "formation_energy_eV_per_atom": -0.796, "structure_is_from": "Alexandria"}], "energy_above_that_mixture_meV_per_atom": 15}, "notes_on_the_results": {"notes": ["The relaxed crystal is itself among the listed phases, one from Alexandria.", "No lower state came from starting with parallel spins."]}, "run_times": {"relaxation_and_ground_state": ["The learned potential PET-MAD, first guess at the structure, which DFT may not use (10 atoms): 13 s on 4 vCPUs (AMD EPYC).", "r²SCAN single point, 5 runs (10 atoms): from 10 s (256 k-points, light settings) to 21 s (256 k-points, spin-polarised, light settings) on 4 vCPUs (AMD EPYC), summing to 82 s.", "r²SCAN relaxation (10 atoms, 256 k-points, 4 steps): 10 s on 16 vCPUs (AMD EPYC).", "r²SCAN single point with band energies (10 atoms, 256 k-points, bands at 141 k-points): 11 s on 16 vCPUs (AMD EPYC).", "Together these used 12 vCPU-minutes."]}}